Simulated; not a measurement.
{"material": "amorphous Si₉₀H₁₀ at 2.313 g/cm³", "nominal_atomic_percent": {"H": 10.0, "Si": 90.0}, "how_its_cells_were_made": "Learned potentials (NEPs) cooled 6 melts of about 107 atoms (starting temperature 1900 to 2300 K) at 4.2 to 290 K/ps, at the stated density. Of several coolings of each, the amorphous one of lowest energy was annealed by the learned potential PET-MAD. The amorphous ones were 6 from NEP89. VASP, in r²SCAN+rVV10 without spin, then relaxed each glass's atoms at 0 K. Springs hindered gas molecules from forming while it was hot. The density is an input. So fast a quench leaves far more dangling bonds than a real film has, and the composition may really crystallise or unmix.", "cell": "Number 5 of 6. One cell's values scatter about the glass's.", "atoms_in_the_cell": {"H": 12, "Si": 99}, "structure": {"method": "A learned potential's quench, last relaxed in r²SCAN+rVV10 by our DFT code.", "cubic_cell_side_angstrom": 12.609, "positions_angstrom": {"H": [[1.43, 2.01, 6.0], [0.9, 8.36, 5.85], [11.7, 1.53, 6.05], [2.82, 11.85, 5.53], [3.22, 10.44, 3.58], [0.76, 11.59, 6.59], [11.95, 7.7, 7.64], [2.14, 11.53, 2.31], [4.39, 3.42, 4.64], [0.65, 10.85, 4.85], [2.94, 1.27, 4.2], [4.01, 12.57, 3.13]], "Si": [[3.6, 4.37, 11.32], [5.23, 3.19, 5.87], [3.83, 4.45, 2.87], [10.16, 9.02, 1.49], [7.27, 6.13, 3.9], [11.97, 6.68, 8.73], [5.82, 10.98, 5.22], [8.51, 0.07, 7.98], [2.1, 7.45, 11.94], [2.66, 4.46, 0.88], [6.63, 12.35, 9.4], [9.3, 10.9, 11.02], [10.27, 7.45, 12.39], [9.84, 0.26, 9.85], [3.94, 2.17, 10.63], [0.8, 7.36, 2.83], [11.15, 4.06, 1.81], [12.52, 0.61, 3.18], [5.58, 5.65, 11.1], [12.11, 10.95, 3.9], [12.02, 0.09, 9.1], [0.4, 1.87, 12.3], [3.92, 7.85, 5.11], [3.69, 11.2, 12.2], [6.94, 7.38, 1.88], [4.82, 5.04, 7.3], [3.4, 11.3, 8.63], [0.71, 0.03, 10.99], [5.3, 0.58, 2.73], [6.94, 0.2, 4.26], [4.49, 9.71, 3.8], [1.88, 1.75, 3.28], [10.61, 7.66, 5.44], [0.64, 5.14, 1.94], [7.96, 9.64, 1.92], [10.8, 3.49, 7.37], [9.97, 9.33, 9.32], [2.51, 4.5, 7.42], [4.47, 1.73, 0.19], [2.93, 0.07, 10.46], [2.08, 10.6, 1.15], [7.35, 3.42, 1.45], [12.59, 3.57, 10.76], [1.19, 5.2, 5.63], [7.43, 2.97, 9.02], [4.91, 6.3, 3.7], [11.53, 8.7, 3.34], [1.54, 6.0, 8.81], [10.34, 4.26, 10.86], [11.42, 5.19, 5.7], [8.25, 6.23, 7.88], [8.18, 1.66, 0.05], [9.73, 5.26, 0.27], [8.06, 7.69, 11.63], [6.48, 5.06, 8.96], [0.06, 10.85, 7.68], [5.39, 10.43, 9.31], [4.16, 7.55, 10.84], [7.33, 2.37, 5.22], [2.33, 2.13, 1.0], [8.1, 8.0, 9.32], [7.36, 9.83, 12.27], [4.0, 11.92, 6.45], [1.75, 9.71, 8.85], [5.51, 1.7, 9.04], [9.14, 10.98, 6.52], [7.19, 12.38, 11.69], [5.15, 9.57, 11.45], [11.51, 8.07, 10.52], [4.19, 1.53, 7.12], [8.68, 2.3, 7.15], [1.96, 2.28, 7.37], [1.68, 4.01, 3.72], [0.28, 10.88, 12.36], [10.82, 9.52, 7.12], [5.43, 12.27, 0.6], [10.48, 3.8, 4.02], [2.44, 8.29, 1.45], [8.56, 11.8, 2.93], [4.71, 8.07, 2.12], [3.04, 7.75, 8.73], [8.17, 3.92, 3.63], [7.4, 9.51, 6.11], [12.56, 2.36, 8.62], [10.1, 11.92, 4.65], [10.66, 10.97, 0.31], [11.02, 1.52, 4.71], [10.18, 5.22, 8.73], [1.55, 5.35, 10.97], [11.51, 1.74, 1.43], [4.73, 7.39, 7.2], [8.26, 7.32, 5.67], [9.68, 0.33, 1.2], [6.37, 8.83, 8.05], [0.87, 9.16, 10.93], [1.65, 7.37, 5.01], [9.04, 2.35, 10.64], [5.24, 2.81, 2.07], [7.27, 5.59, 0.3]]}}, "density": {"method": "It's an input.", "g_per_cm3": 2.31}, "pressure": {"method": "The static pressure at that density, in r²SCAN+rVV10 by our DFT code.", "known_error": "It was within 1.5 GPa of VASP's in 19 films. It depends on the quench, and isn't a prediction of a deposited film's stress.", "gpa": 2.6}, "thermal_conductivity": {"method": "Calculated by the harmonic theory of Allen and Feldman, in r²SCAN+rVV10 without spin, by our plane-wave PAW DFT code. That relaxed the cell's atoms again at its volume, to 0.003 eV/Å, and found its force constants by perturbation theory, at 500 eV and the k-point (¼, ¼, ¼). They were interpolated to 4×4×4 wavevectors, with the long-ranged forces of the Born charges. A mode's diffusivity sums its couplings to the others by the heat flux, and we gave that sum's delta function a Gaussian's standard deviation of 1.1 meV, which is four spacings of the lower half of the modes. The modes have Bose–Einstein statistics, and the structure is frozen at every temperature. Anharmonicity, the long free paths of sound waves, any electrons' heat and a film's interfaces are left out.", "known_error": "It failed its check, and can read far too low. For 17 films of silicon nitride, silicon and carbon at room temperature, it gave a median 0.7 of the measured value, and 0.4 to 1.0 for eight in ten. It told them apart no better than one constant does. Hydrogenated silicon came out at a third of the measured value, and a bulk diamond-like carbon at under a tenth. Three carbon films read 0.8 to 1.5 at room temperature, and 0.4 to 0.9 at 100 K.", "cautions": ["Some of these results are doubtful; see the notes after them."], "at_300_k_w_per_m_k": 0.722, "along_x_y_and_z_at_300_k_w_per_m_k": [0.732, 0.803, 0.629], "by_temperature_w_per_m_k": {"100 K": 0.433, "150 K": 0.568, "200 K": 0.646, "250 K": 0.692, "300 K": 0.722, "400 K": 0.754, "500 K": 0.771, "600 K": 0.78}, "notes_on_the_results": {"cautions": ["In this cell, halving or doubling the Gaussian changes the value at 100 K by 12%."]}}, "dielectric_response": {"method": "Perturbation theory in r²SCAN+rVV10 by our DFT code, on a shifted 2×2×2 mesh, with the ions' part from the harmonic modes at Γ. One soft mode can dominate that part in a cell.", "known_error": "These weren't checked against measurements, and defect levels in a quenched cell's gap can inflate them. In 16 cells the electronic constant was a median 7% above that of a method in VASP, and the static one 11%.", "electronic_dielectric_constant": 16.7, "static_dielectric_constant": 18.2, "mean_born_charges_e": {"H": -0.68, "Si": 0.08}}, "run_times": ["r²SCAN+rVV10 relaxation, perturbation theory with a field and Allen–Feldman sums in our DFT code (111 atoms): 2,033 s on 16 vCPUs (AMD EPYC)."]}